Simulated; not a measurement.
{"formula": "K3Pu(BO3)2", "space_group": "C2/m", "property": "effective masses", "method": {"name": "r²SCAN without spin–orbit coupling or phonons, as the bare bands' conductivity masses, averaged over each edge's carriers at 300 K", "program": "The DFT code and BoltzTraP2 26.3.1"}, "notes": ["A carrier's mass is the harmonic mean over directions.", "The distance to the next band is the least at one k-point, among the states within 0.1 eV of the edge.", "A density-of-states mass is that of one band with both spins which would hold as many carriers.", "The moments are held in their order, which a real crystal may have lost at 300 K. Another order, even of nearly the same energy, can halve or double a heavy mass.", "Values are capped at 50 mₑ. A heavier mass is only rough, and the interpolation's noise can make it far too light.", "In reality an actinide's 5f bands are much changed by spin–orbit coupling and by correlation, which are left out, so the figures for any edge that is made of them are only a rough guide.", "Coordinates of k are in the reciprocal axes of the conventional cell.", "The remaining notes are on the crystal's structure and ground state.", "A partly filled 5f shell has several states in r²SCAN, and a calculation can end in one that is up to 0.1 eV per atom above the lowest, with another gap and another ranking of the magnetic orders. An order of the 5f electrons can distort a crystal far more here than it really does: in our tests it strained a cubic one by 3.5%.", "r²SCAN puts the filled 5f levels of plutonium too high and the empty ones too low, so the real gap may be much wider than r²SCAN's, as it was by 1.5 to 2 eV in our tests of three dioxides.", "With spin–orbit coupling a gap in r²SCAN is usually too narrow, so it needn't be nearer the real one than the gap without.", "r²SCAN can choose the wrong magnetic order, or give one to a crystal that really has none."], "caution": "Some of these results are doubtful; see the notes after them.", "structure": {"cell": {"a": 9.661, "b": 5.611, "c": 6.829, "beta": 96.84}, "sites": [["K", "2a", 0, 0, 0], ["K", "4i", 0.3365, 0, 0.7598], ["Pu", "2c", 0, 0, 0.5], ["B", "4i", 0.3352, 0, 0.2881], ["O", "4i", 0.1979, 0, 0.3263], ["O", "8j", 0.0956, 0.2867, 0.7316]], "relaxed_in": "r²SCAN", "starting_structure": "a calculated one from the Alexandria database"}, "values": {"electron_mass_mₑ": 4.5, "electron_masses_by_direction_mₑ": {"along b": 3.3, "at 2° from the normal to the bc plane": 3.5, "at 2° from c": 12}, "electron_density_of_states_mass_mₑ": 3.1, "effective_density_of_conduction_states_at_300_K_per_cm3": 1.3e+20, "conduction_bottom_at": "zone-boundary point k = (0, 0, 0.5)", "distance_to_the_next_conduction_band_of_its_spin_eV": 0.09, "distance_to_the_conduction_bottom_of_the_other_spin_eV": 0.31, "hole_mass_mₑ": "over 50", "hole_masses_by_direction_mₑ": {"along c": "over 50", "along b": "over 50", "normal to the bc plane": "over 50"}, "hole_density_of_states_mass_mₑ": 24, "effective_density_of_valence_states_at_300_K_per_cm3": 3e+21, "valence_top_at": "zone-boundary point k = (0.5, 0.5, 0)", "distance_to_the_next_valence_band_of_its_spin_eV": 0.09, "distance_to_the_valence_top_of_the_other_spin_eV": 2.46}, "ground_state": {"method": "r²SCAN", "program": "dft", "energy_above_hull_meV_per_atom": 0, "magnetic_order": "ferromagnetic", "kind_of_order_is_decided_in_this_method": false}, "notes_on_the_results": {"notes": ["Holes, whose edge lies at the zone-boundary point k = (0.5, 0.5, 0): 90 mₑ along c, 240 along b and 600 normal to the bc plane, with a harmonic mean of 180. Their density-of-states mass, that of one band with both spins which would hold as many carriers as all their valleys do, is 24.4 mₑ. At the edge's own wavevector, the next band of its spin lies 0.15 eV lower. Among the states within 0.1 eV of the edge, that vertical distance falls to about 0.09 eV. The other spin's edge lies about 2.46 eV lower.", "HSE06 puts the conduction bottom at Γ, so the electrons' masses may differ from these.", "HSE06 puts the valence top at Γ, so the holes' masses may differ from these.", "The gap of these bands, 1.10 eV, is well under HSE06's, 2.97, so their edges may be other states than the real ones, or have other shapes.", "The remaining notes are on the crystal's structure and ground state.", "The crystal's relaxation began in space group P-3m1 with 12 atoms in the primitive cell, and didn't keep that symmetry.", "The ground state's moments on plutonium are the spins alone, without the orbital moments that spin–orbit coupling brings. The real moments on plutonium, and their order, may be quite different, or they may vanish.", "The magnetic order is undecided, since the lowest states are too close to rank with confidence."], "on_the_method": {"known_error": "We have no test on magnets or on bands as narrow as its electrons' and holes', whose masses depend strongly on the functional, and whose real carriers often hop as small polarons."}}, "run_times": {"this_property": ["r²SCAN single point with band energies, 6 runs (12 atoms, 240 k-points, spin-polarised): from 26 s (bands at 320 k-points) to 97 s (bands at 249 k-points) on 16 vCPUs, summing to 6.1 min.", "BoltzTraP2, band interpolation and Boltzmann transport (12 atoms, 8 bands, 375 irreducible k-points): 6 s on 4 vCPUs (AMD EPYC).", "Together these used 98 vCPU-minutes."]}}